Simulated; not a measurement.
{"series": "A free film of HfO2, 6 layers of cations thick, with 4 in each, at its crystal's own lattice, doped with 1 × (2 Gd for Hf and 1 O vacancy) in the cell", "what_changes": "the phase and its face", "about": "These values are gathered from the members' own records, and the series may have further members that aren't given here. A pair of members is compared in the methods that have both. The methods disagree on it if two put it in opposite orders, each by more than any stated margin, and it's otherwise too close to tell if one is within that margin. Signs are counted likewise. A percentage is null where the mean size is within the margin. Agreement between methods doesn't show that they're right.", "quantities": [{"quantity": "the segregation energy from the middle to the top layer, in eV for each atom of the first-named dopant", "methods_and_checks": ["Single points, in VASP unless another code is named, on r²SCAN+rVV10 structures that the learned potential PET-MAD searched, at 0 K with static nuclei. One-shot HSE06 is HSE06's energy and levels on r²SCAN+rVV10's orbitals, without self-consistency. Each member is in the lowest form that was found to keep its phase and its dopants' depth, and their sites in those needn't be alike. r²SCAN+rVV10's segregation energies, against 4 estimated from annealed surfaces (Y in ZrO2 and Al2O3, Ca in MgO and Mg in Al2O3): 143% off on average (our mark is 50%), and 3 are too large in size; 4 of 4 have the right sign. This missed our marks. Their trends across dopants, and the solution energies, are unchecked. A search with twice the effort, from another seed, found a lower form, by over 0.05 eV a cell, in 3 of 35 of the dopants' depths that keep their phase. The largest gain was 1.05 eV a cell, or 70% of their mean solution energy."], "members": [{"member": "antipolar orthorhombic (Pbca), (001)", "note": "Its record lists doubts. With the dopants in the second layer, the O vacancy has ended at or partly at the top face, so the values there include its own segregation. With the dopants in the middle, the bonds of a face's layer change by 0.34 Å, though the film passes our mark, so the values that count from it include that rearrangement. Both faces are grooved, as each outer plane has only half of its cations, in ridges. The layers here are equal groups of cations in order of height, so the top one is the ridge and half of the plane under it, and the second has the rest of that plane and half of the next. The middle has that one's other half, so a dopant there can lie as near a face as one in the second layer. Depths count from halfway up the ridge.", "r²SCAN+rVV10": -0.755, "r²SCAN": -0.694, "PBEsol": -0.623, "LDA": -0.651, "one-shot HSE06": -0.636}, {"member": "monoclinic (P2₁/c), (-111)", "note": "Its record lists doubts. With the dopants in the second layer, the O vacancy has ended at or partly at the top face, so the values there include its own segregation.", "r²SCAN+rVV10": -1.284, "r²SCAN": -1.256, "PBEsol": -1.181, "LDA": -1.215}, {"member": "monoclinic (P2₁/c), (001)", "note": "Its record lists doubts. With the dopants in the middle, a lower form only narrowly fails our mark for keeping the phase, so no value here counts from there. With the dopants in the second layer, the O vacancy has ended at or partly at the top face, so the values there include its own segregation."}, {"member": "monoclinic (P2₁/c), (111)", "r²SCAN+rVV10": -1.192, "r²SCAN": -1.149, "PBEsol": -1.042, "LDA": -1.077, "one-shot HSE06": -1.08}, {"member": "polar orthorhombic (Pca2₁), (001), with 2 × (OH⁻ added on the polarisation's positive face and H⁺ added on its negative one)", "note": "Its record lists doubts. With the dopants in the middle, the bonds of a face's layer change by 0.49 Å, though the film passes our mark, so the values that count from it include that rearrangement. Its top is the polarisation's negative face.", "r²SCAN+rVV10": -0.446, "r²SCAN": -0.379, "PBEsol": -0.358, "LDA": -0.457, "one-shot HSE06": -0.331}, {"member": "polar orthorhombic (Pca2₁), (010)", "note": "Its record lists doubts. With the dopants in the middle, a lower form only narrowly fails our mark for keeping the phase, so no value here counts from there. With the dopants in the middle, the bonds of a face's layer change by 0.33 Å, though the film passes our mark, so the values that count from it include that rearrangement."}, {"member": "polar orthorhombic (Pca2₁), (100)", "note": "Its record lists doubts. With the dopants in the middle, the bonds of a face's layer change by 0.32 Å, though the film passes our mark, so the values that count from it include that rearrangement.", "r²SCAN+rVV10": -0.782, "r²SCAN": -0.709, "PBEsol": -0.678, "LDA": -0.735, "one-shot HSE06": -0.622}, {"member": "polar orthorhombic (Pca2₁), (111), with 1 × (OH⁻ added on the polarisation's positive face and H⁺ added on its negative one)", "note": "Its record lists doubts. Its top is the polarisation's negative face.", "r²SCAN+rVV10": -0.871, "r²SCAN": -0.811, "PBEsol": -0.735, "LDA": -0.767, "one-shot HSE06": -0.768}, {"member": "tetragonal (P4₂/nmc), (101)", "note": "Its record lists doubts. With the dopants in the middle, the bonds of a face's layer change by 0.36 Å, though the film passes our mark, so the values that count from it include that rearrangement.", "r²SCAN+rVV10": -0.781, "r²SCAN": -0.751, "PBEsol": -0.657, "LDA": -0.691, "one-shot HSE06": -0.725}]}, {"quantity": "the segregation energy from the middle to the second layer, in eV for each atom of the first-named dopant", "methods_and_checks": ["Single points, in VASP unless another code is named, on r²SCAN+rVV10 structures that the learned potential PET-MAD searched, at 0 K with static nuclei. One-shot HSE06 is HSE06's energy and levels on r²SCAN+rVV10's orbitals, without self-consistency. Each member is in the lowest form that was found to keep its phase and its dopants' depth, and their sites in those needn't be alike. r²SCAN+rVV10's segregation energies, against 4 estimated from annealed surfaces (Y in ZrO2 and Al2O3, Ca in MgO and Mg in Al2O3): 143% off on average (our mark is 50%), and 3 are too large in size; 4 of 4 have the right sign. This missed our marks. Their trends across dopants, and the solution energies, are unchecked. A search with twice the effort, from another seed, found a lower form, by over 0.05 eV a cell, in 3 of 35 of the dopants' depths that keep their phase. The largest gain was 1.05 eV a cell, or 70% of their mean solution energy."], "members": [{"member": "antipolar orthorhombic (Pbca), (001)", "note": "Its record lists doubts. With the dopants in the second layer, the O vacancy has ended at or partly at the top face, so the values there include its own segregation. With the dopants in the middle, the bonds of a face's layer change by 0.34 Å, though the film passes our mark, so the values that count from it include that rearrangement. Both faces are grooved, as each outer plane has only half of its cations, in ridges. The layers here are equal groups of cations in order of height, so the top one is the ridge and half of the plane under it, and the second has the rest of that plane and half of the next. The middle has that one's other half, so a dopant there can lie as near a face as one in the second layer. Depths count from halfway up the ridge.", "r²SCAN+rVV10": -0.363, "r²SCAN": -0.373, "PBEsol": -0.325, "LDA": -0.291, "one-shot HSE06": -0.402}, {"member": "monoclinic (P2₁/c), (-111)", "note": "Its record lists doubts. With the dopants in the second layer, the O vacancy has ended at or partly at the top face, so the values there include its own segregation.", "r²SCAN+rVV10": -0.534, "r²SCAN": -0.485, "PBEsol": -0.49, "LDA": -0.59, "one-shot HSE06": -0.479}, {"member": "monoclinic (P2₁/c), (001)", "note": "Its record lists doubts. With the dopants in the middle, a lower form only narrowly fails our mark for keeping the phase, so no value here counts from there. With the dopants in the second layer, the O vacancy has ended at or partly at the top face, so the values there include its own segregation."}, {"member": "monoclinic (P2₁/c), (111)", "r²SCAN+rVV10": -0.608, "r²SCAN": -0.61, "PBEsol": -0.578, "LDA": -0.593, "one-shot HSE06": -0.619}, {"member": "polar orthorhombic (Pca2₁), (010)", "note": "Its record lists doubts. With the dopants in the middle, a lower form only narrowly fails our mark for keeping the phase, so no value here counts from there. With the dopants in the middle, the bonds of a face's layer change by 0.33 Å, though the film passes our mark, so the values that count from it include that rearrangement."}, {"member": "polar orthorhombic (Pca2₁), (100)", "note": "Its record lists doubts. With the dopants in the middle, the bonds of a face's layer change by 0.32 Å, though the film passes our mark, so the values that count from it include that rearrangement.", "r²SCAN+rVV10": -0.737, "r²SCAN": -0.742, "PBEsol": -0.747, "LDA": -0.746, "one-shot HSE06": -0.757}, {"member": "tetragonal (P4₂/nmc), (101)", "note": "Its record lists doubts. With the dopants in the middle, the bonds of a face's layer change by 0.36 Å, though the film passes our mark, so the values that count from it include that rearrangement.", "r²SCAN+rVV10": -0.496, "r²SCAN": -0.498, "PBEsol": -0.474, "LDA": -0.481, "one-shot HSE06": -0.506}], "agreement": {"margin": 0.03, "all methods": {"on_each_member's_sign": {"agree": 5, "disagree": 0}, "on_each_pair's_order": {"agree": 8, "disagree": 0, "too_close_to_tell": 2}}, "r²SCAN against r²SCAN+rVV10": {"on_each_member's_sign": {"agree": 5, "disagree": 0}, "on_each_pair's_order": {"agree": 9, "disagree": 0, "too_close_to_tell": 1}, "mean_difference": 0.006, "mean_absolute_difference_as_percent_of_the_mean_size": 2.5, "mean_absolute_difference_in_changes_between_members_as_percent_of_their_mean_size": 14.1}, "PBEsol against r²SCAN+rVV10": {"on_each_member's_sign": {"agree": 5, "disagree": 0}, "on_each_pair's_order": {"agree": 9, "disagree": 0, "too_close_to_tell": 1}, "mean_difference": 0.0248, "mean_absolute_difference_as_percent_of_the_mean_size": 5.3, "mean_absolute_difference_in_changes_between_members_as_percent_of_their_mean_size": 14.4}, "LDA against r²SCAN+rVV10": {"on_each_member's_sign": {"agree": 5, "disagree": 0}, "on_each_pair's_order": {"agree": 9, "disagree": 0, "too_close_to_tell": 1}, "mean_difference": 0.0074, "mean_absolute_difference_as_percent_of_the_mean_size": 6.1, "mean_absolute_difference_in_changes_between_members_as_percent_of_their_mean_size": 32.6}, "one-shot HSE06 against r²SCAN+rVV10": {"on_each_member's_sign": {"agree": 5, "disagree": 0}, "on_each_pair's_order": {"agree": 9, "disagree": 0, "too_close_to_tell": 1}, "mean_difference": -0.005, "mean_absolute_difference_as_percent_of_the_mean_size": 4.9, "mean_absolute_difference_in_changes_between_members_as_percent_of_their_mean_size": 23.0}}}, {"quantity": "the segregation energy from the second to the top layer, in eV for each atom of the first-named dopant", "methods_and_checks": ["Single points, in VASP unless another code is named, on r²SCAN+rVV10 structures that the learned potential PET-MAD searched, at 0 K with static nuclei. One-shot HSE06 is HSE06's energy and levels on r²SCAN+rVV10's orbitals, without self-consistency. Each member is in the lowest form that was found to keep its phase and its dopants' depth, and their sites in those needn't be alike. r²SCAN+rVV10's segregation energies, against 4 estimated from annealed surfaces (Y in ZrO2 and Al2O3, Ca in MgO and Mg in Al2O3): 143% off on average (our mark is 50%), and 3 are too large in size; 4 of 4 have the right sign. This missed our marks. Their trends across dopants, and the solution energies, are unchecked. A search with twice the effort, from another seed, found a lower form, by over 0.05 eV a cell, in 3 of 35 of the dopants' depths that keep their phase. The largest gain was 1.05 eV a cell, or 70% of their mean solution energy."], "members": [{"member": "antipolar orthorhombic (Pbca), (001)", "note": "Its record lists doubts. With the dopants in the second layer, the O vacancy has ended at or partly at the top face, so the values there include its own segregation. With the dopants in the middle, the bonds of a face's layer change by 0.34 Å, though the film passes our mark, so the values that count from it include that rearrangement. Both faces are grooved, as each outer plane has only half of its cations, in ridges. The layers here are equal groups of cations in order of height, so the top one is the ridge and half of the plane under it, and the second has the rest of that plane and half of the next. The middle has that one's other half, so a dopant there can lie as near a face as one in the second layer. Depths count from halfway up the ridge.", "r²SCAN+rVV10": -0.392, "r²SCAN": -0.321, "PBEsol": -0.298, "LDA": -0.36, "one-shot HSE06": -0.234}, {"member": "monoclinic (P2₁/c), (-111)", "note": "Its record lists doubts. With the dopants in the second layer, the O vacancy has ended at or partly at the top face, so the values there include its own segregation.", "r²SCAN+rVV10": -0.75, "r²SCAN": -0.771, "PBEsol": -0.691, "LDA": -0.625, "one-shot HSE06": -0.742}, {"member": "monoclinic (P2₁/c), (001)", "note": "Its record lists doubts. With the dopants in the middle, a lower form only narrowly fails our mark for keeping the phase, so no value here counts from there. With the dopants in the second layer, the O vacancy has ended at or partly at the top face, so the values there include its own segregation.", "r²SCAN+rVV10": -0.18, "r²SCAN": -0.102, "PBEsol": -0.09, "LDA": -0.216, "one-shot HSE06": -0.021}, {"member": "monoclinic (P2₁/c), (111)", "r²SCAN+rVV10": -0.584, "r²SCAN": -0.539, "PBEsol": -0.465, "LDA": -0.484, "one-shot HSE06": -0.461}, {"member": "polar orthorhombic (Pca2₁), (010)", "note": "Its record lists doubts. With the dopants in the middle, a lower form only narrowly fails our mark for keeping the phase, so no value here counts from there. With the dopants in the middle, the bonds of a face's layer change by 0.33 Å, though the film passes our mark, so the values that count from it include that rearrangement.", "r²SCAN+rVV10": 0.048, "r²SCAN": 0.176, "PBEsol": 0.159, "LDA": -0.021, "one-shot HSE06": 0.272}, {"member": "polar orthorhombic (Pca2₁), (100)", "note": "Its record lists doubts. With the dopants in the middle, the bonds of a face's layer change by 0.32 Å, though the film passes our mark, so the values that count from it include that rearrangement.", "r²SCAN+rVV10": -0.045, "r²SCAN": 0.033, "PBEsol": 0.069, "LDA": 0.01, "one-shot HSE06": 0.135}, {"member": "tetragonal (P4₂/nmc), (101)", "note": "Its record lists doubts. With the dopants in the middle, the bonds of a face's layer change by 0.36 Å, though the film passes our mark, so the values that count from it include that rearrangement.", "r²SCAN+rVV10": -0.285, "r²SCAN": -0.253, "PBEsol": -0.183, "LDA": -0.21, "one-shot HSE06": -0.219}], "agreement": {"margin": 0.03, "all methods": {"on_each_member's_sign": {"agree": 4, "disagree": 1, "too_close_to_tell": 2}, "on_each_pair's_order": {"agree": 18, "disagree": 1, "too_close_to_tell": 2}}, "r²SCAN against r²SCAN+rVV10": {"on_each_member's_sign": {"agree": 6, "disagree": 1}, "on_each_pair's_order": {"agree": 21, "disagree": 0}, "mean_difference": 0.0587, "mean_absolute_difference_as_percent_of_the_mean_size": 19.8, "mean_absolute_difference_in_changes_between_members_as_percent_of_their_mean_size": 15.5}, "PBEsol against r²SCAN+rVV10": {"on_each_member's_sign": {"agree": 6, "disagree": 1}, "on_each_pair's_order": {"agree": 21, "disagree": 0}, "mean_difference": 0.0984, "mean_absolute_difference_as_percent_of_the_mean_size": 30.2, "mean_absolute_difference_in_changes_between_members_as_percent_of_their_mean_size": 6.7}, "LDA against r²SCAN+rVV10": {"on_each_member's_sign": {"agree": 5, "disagree": 0, "too_close_to_tell": 2}, "on_each_pair's_order": {"agree": 19, "disagree": 1, "too_close_to_tell": 1}, "mean_difference": 0.0403, "mean_absolute_difference_as_percent_of_the_mean_size": 21.5, "mean_absolute_difference_in_changes_between_members_as_percent_of_their_mean_size": 24.3}, "one-shot HSE06 against r²SCAN+rVV10": {"on_each_member's_sign": {"agree": 5, "disagree": 1, "too_close_to_tell": 1}, "on_each_pair's_order": {"agree": 20, "disagree": 0, "too_close_to_tell": 1}, "mean_difference": 0.131, "mean_absolute_difference_as_percent_of_the_mean_size": 40.2, "mean_absolute_difference_in_changes_between_members_as_percent_of_their_mean_size": 24.8}}}, {"quantity": "the solution energy in the middle, against the dopants' and the host's own compounds, in eV for each atom of the first-named dopant", "methods_and_checks": ["Single points, in VASP unless another code is named, on r²SCAN+rVV10 structures that the learned potential PET-MAD searched, at 0 K with static nuclei. One-shot HSE06 is HSE06's energy and levels on r²SCAN+rVV10's orbitals, without self-consistency. Each member is in the lowest form that was found to keep its phase and its dopants' depth, and their sites in those needn't be alike. r²SCAN+rVV10's segregation energies, against 4 estimated from annealed surfaces (Y in ZrO2 and Al2O3, Ca in MgO and Mg in Al2O3): 143% off on average (our mark is 50%), and 3 are too large in size; 4 of 4 have the right sign. This missed our marks. Their trends across dopants, and the solution energies, are unchecked. A search with twice the effort, from another seed, found a lower form, by over 0.05 eV a cell, in 3 of 35 of the dopants' depths that keep their phase. The largest gain was 1.05 eV a cell, or 70% of their mean solution energy."], "members": [{"member": "antipolar orthorhombic (Pbca), (001)", "note": "Its record lists doubts. With the dopants in the second layer, the O vacancy has ended at or partly at the top face, so the values there include its own segregation. With the dopants in the middle, the bonds of a face's layer change by 0.34 Å, though the film passes our mark, so the values that count from it include that rearrangement. Both faces are grooved, as each outer plane has only half of its cations, in ridges. The layers here are equal groups of cations in order of height, so the top one is the ridge and half of the plane under it, and the second has the rest of that plane and half of the next. The middle has that one's other half, so a dopant there can lie as near a face as one in the second layer. Depths count from halfway up the ridge.", "r²SCAN+rVV10": 0.412, "r²SCAN": 0.408, "PBEsol": 0.322, "LDA": 0.218, "one-shot HSE06": 0.336}, {"member": "monoclinic (P2₁/c), (-111)", "note": "Its record lists doubts. With the dopants in the second layer, the O vacancy has ended at or partly at the top face, so the values there include its own segregation.", "r²SCAN+rVV10": 0.816, "r²SCAN": 0.832, "PBEsol": 0.77, "LDA": 0.714, "one-shot HSE06": 0.796}, {"member": "monoclinic (P2₁/c), (001)", "note": "Its record lists doubts. With the dopants in the middle, a lower form only narrowly fails our mark for keeping the phase, so no value here counts from there. With the dopants in the second layer, the O vacancy has ended at or partly at the top face, so the values there include its own segregation."}, {"member": "monoclinic (P2₁/c), (111)", "r²SCAN+rVV10": 0.756, "r²SCAN": 0.741, "PBEsol": 0.693, "LDA": 0.697, "one-shot HSE06": 0.702}, {"member": "polar orthorhombic (Pca2₁), (001), with 2 × (OH⁻ added on the polarisation's positive face and H⁺ added on its negative one)", "note": "Its record lists doubts. With the dopants in the middle, the bonds of a face's layer change by 0.49 Å, though the film passes our mark, so the values that count from it include that rearrangement. Its top is the polarisation's negative face.", "r²SCAN+rVV10": -0.106, "r²SCAN": -0.125, "PBEsol": -0.164, "LDA": -0.197, "one-shot HSE06": -0.163}, {"member": "polar orthorhombic (Pca2₁), (010)", "note": "Its record lists doubts. With the dopants in the middle, a lower form only narrowly fails our mark for keeping the phase, so no value here counts from there. With the dopants in the middle, the bonds of a face's layer change by 0.33 Å, though the film passes our mark, so the values that count from it include that rearrangement."}, {"member": "polar orthorhombic (Pca2₁), (100)", "note": "Its record lists doubts. With the dopants in the middle, the bonds of a face's layer change by 0.32 Å, though the film passes our mark, so the values that count from it include that rearrangement.", "r²SCAN+rVV10": 0.765, "r²SCAN": 0.771, "PBEsol": 0.664, "LDA": 0.584, "one-shot HSE06": 0.723}, {"member": "polar orthorhombic (Pca2₁), (111), with 1 × (OH⁻ added on the polarisation's positive face and H⁺ added on its negative one)", "note": "Its record lists doubts. Its top is the polarisation's negative face.", "r²SCAN+rVV10": 0.307, "r²SCAN": 0.294, "PBEsol": 0.23, "LDA": 0.165, "one-shot HSE06": 0.255}, {"member": "tetragonal (P4₂/nmc), (101)", "note": "Its record lists doubts. With the dopants in the middle, the bonds of a face's layer change by 0.36 Å, though the film passes our mark, so the values that count from it include that rearrangement.", "r²SCAN+rVV10": -0.203, "r²SCAN": -0.22, "PBEsol": -0.241, "LDA": -0.269, "one-shot HSE06": -0.25}], "agreement": {"margin": 0.03, "all methods": {"on_each_member's_sign": {"agree": 7, "disagree": 0}, "on_each_pair's_order": {"agree": 19, "disagree": 0, "too_close_to_tell": 2}}, "r²SCAN against r²SCAN+rVV10": {"on_each_member's_sign": {"agree": 7, "disagree": 0}, "on_each_pair's_order": {"agree": 20, "disagree": 0, "too_close_to_tell": 1}, "mean_difference": -0.00657, "mean_absolute_difference_as_percent_of_the_mean_size": 2.7, "mean_absolute_difference_in_changes_between_members_as_percent_of_their_mean_size": 3.1}, "PBEsol against r²SCAN+rVV10": {"on_each_member's_sign": {"agree": 7, "disagree": 0}, "on_each_pair's_order": {"agree": 20, "disagree": 0, "too_close_to_tell": 1}, "mean_difference": -0.0676, "mean_absolute_difference_as_percent_of_the_mean_size": 14.1, "mean_absolute_difference_in_changes_between_members_as_percent_of_their_mean_size": 5.6}, "LDA against r²SCAN+rVV10": {"on_each_member's_sign": {"agree": 7, "disagree": 0}, "on_each_pair's_order": {"agree": 19, "disagree": 0, "too_close_to_tell": 2}, "mean_difference": -0.119, "mean_absolute_difference_as_percent_of_the_mean_size": 24.8, "mean_absolute_difference_in_changes_between_members_as_percent_of_their_mean_size": 13.1}, "one-shot HSE06 against r²SCAN+rVV10": {"on_each_member's_sign": {"agree": 7, "disagree": 0}, "on_each_pair's_order": {"agree": 20, "disagree": 0, "too_close_to_tell": 1}, "mean_difference": -0.0497, "mean_absolute_difference_as_percent_of_the_mean_size": 10.3, "mean_absolute_difference_in_changes_between_members_as_percent_of_their_mean_size": 3.9}}}, {"quantity": "the solution energy in the top layer, against the dopants' and the host's own compounds, in eV for each atom of the first-named dopant", "methods_and_checks": ["Single points, in VASP unless another code is named, on r²SCAN+rVV10 structures that the learned potential PET-MAD searched, at 0 K with static nuclei. One-shot HSE06 is HSE06's energy and levels on r²SCAN+rVV10's orbitals, without self-consistency. Each member is in the lowest form that was found to keep its phase and its dopants' depth, and their sites in those needn't be alike. r²SCAN+rVV10's segregation energies, against 4 estimated from annealed surfaces (Y in ZrO2 and Al2O3, Ca in MgO and Mg in Al2O3): 143% off on average (our mark is 50%), and 3 are too large in size; 4 of 4 have the right sign. This missed our marks. Their trends across dopants, and the solution energies, are unchecked. A search with twice the effort, from another seed, found a lower form, by over 0.05 eV a cell, in 3 of 35 of the dopants' depths that keep their phase. The largest gain was 1.05 eV a cell, or 70% of their mean solution energy."], "members": [{"member": "antipolar orthorhombic (Pbca), (001)", "note": "Its record lists doubts. With the dopants in the second layer, the O vacancy has ended at or partly at the top face, so the values there include its own segregation. With the dopants in the middle, the bonds of a face's layer change by 0.34 Å, though the film passes our mark, so the values that count from it include that rearrangement. Both faces are grooved, as each outer plane has only half of its cations, in ridges. The layers here are equal groups of cations in order of height, so the top one is the ridge and half of the plane under it, and the second has the rest of that plane and half of the next. The middle has that one's other half, so a dopant there can lie as near a face as one in the second layer. Depths count from halfway up the ridge.", "r²SCAN+rVV10": -0.344, "r²SCAN": -0.287, "PBEsol": -0.302, "LDA": -0.432, "one-shot HSE06": -0.299}, {"member": "monoclinic (P2₁/c), (-111)", "note": "Its record lists doubts. With the dopants in the second layer, the O vacancy has ended at or partly at the top face, so the values there include its own segregation.", "r²SCAN+rVV10": -0.468, "r²SCAN": -0.424, "PBEsol": -0.411, "LDA": -0.5, "one-shot HSE06": -0.424}, {"member": "monoclinic (P2₁/c), (001)", "note": "Its record lists doubts. With the dopants in the middle, a lower form only narrowly fails our mark for keeping the phase, so no value here counts from there. With the dopants in the second layer, the O vacancy has ended at or partly at the top face, so the values there include its own segregation.", "r²SCAN+rVV10": -0.376, "r²SCAN": -0.283, "PBEsol": -0.325, "LDA": -0.496, "one-shot HSE06": -0.242}, {"member": "monoclinic (P2₁/c), (111)", "r²SCAN+rVV10": -0.436, "r²SCAN": -0.407, "PBEsol": -0.35, "LDA": -0.38, "one-shot HSE06": -0.378}, {"member": "polar orthorhombic (Pca2₁), (001), with 2 × (OH⁻ added on the polarisation's positive face and H⁺ added on its negative one)", "note": "Its record lists doubts. With the dopants in the middle, the bonds of a face's layer change by 0.49 Å, though the film passes our mark, so the values that count from it include that rearrangement. Its top is the polarisation's negative face.", "r²SCAN+rVV10": -0.552, "r²SCAN": -0.504, "PBEsol": -0.522, "LDA": -0.654, "one-shot HSE06": -0.494}, {"member": "polar orthorhombic (Pca2₁), (010)", "note": "Its record lists doubts. With the dopants in the middle, a lower form only narrowly fails our mark for keeping the phase, so no value here counts from there. With the dopants in the middle, the bonds of a face's layer change by 0.33 Å, though the film passes our mark, so the values that count from it include that rearrangement.", "r²SCAN+rVV10": -0.289, "r²SCAN": -0.181, "PBEsol": -0.189, "LDA": -0.363, "one-shot HSE06": -0.099}, {"member": "polar orthorhombic (Pca2₁), (100)", "note": "Its record lists doubts. With the dopants in the middle, the bonds of a face's layer change by 0.32 Å, though the film passes our mark, so the values that count from it include that rearrangement.", "r²SCAN+rVV10": -0.018, "r²SCAN": 0.062, "PBEsol": -0.014, "LDA": -0.151, "one-shot HSE06": 0.101}, {"member": "polar orthorhombic (Pca2₁), (111), with 1 × (OH⁻ added on the polarisation's positive face and H⁺ added on its negative one)", "note": "Its record lists doubts. Its top is the polarisation's negative face.", "r²SCAN+rVV10": -0.564, "r²SCAN": -0.517, "PBEsol": -0.505, "LDA": -0.602, "one-shot HSE06": -0.513}, {"member": "tetragonal (P4₂/nmc), (101)", "note": "Its record lists doubts. With the dopants in the middle, the bonds of a face's layer change by 0.36 Å, though the film passes our mark, so the values that count from it include that rearrangement.", "r²SCAN+rVV10": -0.984, "r²SCAN": -0.971, "PBEsol": -0.899, "LDA": -0.96, "one-shot HSE06": -0.975}], "agreement": {"margin": 0.03, "all methods": {"on_each_member's_sign": {"agree": 8, "disagree": 1}, "on_each_pair's_order": {"agree": 29, "disagree": 3, "too_close_to_tell": 4}}, "r²SCAN against r²SCAN+rVV10": {"on_each_member's_sign": {"agree": 8, "disagree": 0, "too_close_to_tell": 1}, "on_each_pair's_order": {"agree": 33, "disagree": 0, "too_close_to_tell": 3}, "mean_difference": 0.0577, "mean_absolute_difference_as_percent_of_the_mean_size": 12.9, "mean_absolute_difference_in_changes_between_members_as_percent_of_their_mean_size": 12.6}, "PBEsol against r²SCAN+rVV10": {"on_each_member's_sign": {"agree": 8, "disagree": 0, "too_close_to_tell": 1}, "on_each_pair's_order": {"agree": 33, "disagree": 0, "too_close_to_tell": 3}, "mean_difference": 0.0571, "mean_absolute_difference_as_percent_of_the_mean_size": 12.8, "mean_absolute_difference_in_changes_between_members_as_percent_of_their_mean_size": 12.4}, "LDA against r²SCAN+rVV10": {"on_each_member's_sign": {"agree": 8, "disagree": 0, "too_close_to_tell": 1}, "on_each_pair's_order": {"agree": 31, "disagree": 2, "too_close_to_tell": 3}, "mean_difference": -0.0563, "mean_absolute_difference_as_percent_of_the_mean_size": 16.5, "mean_absolute_difference_in_changes_between_members_as_percent_of_their_mean_size": 26.5}, "one-shot HSE06 against r²SCAN+rVV10": {"on_each_member's_sign": {"agree": 8, "disagree": 0, "too_close_to_tell": 1}, "on_each_pair's_order": {"agree": 34, "disagree": 1, "too_close_to_tell": 1}, "mean_difference": 0.0787, "mean_absolute_difference_as_percent_of_the_mean_size": 17.6, "mean_absolute_difference_in_changes_between_members_as_percent_of_their_mean_size": 22.1}}}, {"quantity": "the change in the top's vacuum level over the bottom's, with the dopants in the top layer, in eV", "methods_and_checks": [{"for": ["antipolar orthorhombic (Pbca), (001)", "monoclinic (P2₁/c), (-111)", "monoclinic (P2₁/c), (001)", "monoclinic (P2₁/c), (111)", "polar orthorhombic (Pca2₁), (010)", "polar orthorhombic (Pca2₁), (100)", "tetragonal (P4₂/nmc), (101)"], "about": "Single points, in VASP unless another code is named, on r²SCAN+rVV10 structures that the learned potential PET-MAD searched, at 0 K with static nuclei. One-shot HSE06 is HSE06's energy and levels on r²SCAN+rVV10's orbitals, without self-consistency. Each member is in the lowest form that was found to keep its phase and its dopants' depth, and their sites in those needn't be alike. It hasn't been checked against measurements. A search with twice the effort, from another seed, found a lower form, by over 0.05 eV a cell, in 3 of 35 of the dopants' depths that keep their phase. The largest gain was 1.05 eV a cell, or 70% of their mean solution energy. A doped film often has several nearly tied forms, and which is lowest can change the vacuum's step by 1 eV, or as much as its whole size."}, {"for": ["polar orthorhombic (Pca2₁), (001), with 2 × (OH⁻ added on the polarisation's positive face and H⁺ added on its negative one)", "polar orthorhombic (Pca2₁), (111), with 1 × (OH⁻ added on the polarisation's positive face and H⁺ added on its negative one)"], "about": "Single points, in VASP unless another code is named, on r²SCAN+rVV10 structures that the learned potential PET-MAD searched, at 0 K with static nuclei. One-shot HSE06 is HSE06's energy and levels on r²SCAN+rVV10's orbitals, without self-consistency. Each member is in the lowest form that was found to keep its phase and its dopants' depth, and their sites in those needn't be alike. It hasn't been checked against measurements. A search with twice the effort, from another seed, found a lower form, by over 0.05 eV a cell, in 3 of 35 of the dopants' depths that keep their phase. The largest gain was 1.05 eV a cell, or 70% of their mean solution energy. With hydrogen on the faces, the levels depend on which of several nearly tied arrangements is lowest. In 33 of our first 94 watered films with several forms, those within 0.1 eV of each other differed by over 0.5 eV in the vacuum's step, and by up to 1.9 eV, or 30% of an ionisation energy. A doped film often has several nearly tied forms, and which is lowest can change the vacuum's step by 1 eV, or as much as its whole size."}], "members": [{"member": "antipolar orthorhombic (Pbca), (001)", "note": "Its record lists doubts. With the dopants in the second layer, the O vacancy has ended at or partly at the top face, so the values there include its own segregation. With the dopants in the middle, the bonds of a face's layer change by 0.34 Å, though the film passes our mark, so the values that count from it include that rearrangement. Both faces are grooved, as each outer plane has only half of its cations, in ridges. The layers here are equal groups of cations in order of height, so the top one is the ridge and half of the plane under it, and the second has the rest of that plane and half of the next. The middle has that one's other half, so a dopant there can lie as near a face as one in the second layer. Depths count from halfway up the ridge.", "r²SCAN+rVV10": -1.78, "r²SCAN": -1.78, "PBEsol": -1.66, "LDA": -1.66}, {"member": "monoclinic (P2₁/c), (-111)", "note": "Its record lists doubts. With the dopants in the second layer, the O vacancy has ended at or partly at the top face, so the values there include its own segregation.", "r²SCAN+rVV10": -1.18, "r²SCAN": -1.18, "PBEsol": -1.14, "LDA": -1.14}, {"member": "monoclinic (P2₁/c), (001)", "note": "Its record lists doubts. With the dopants in the middle, a lower form only narrowly fails our mark for keeping the phase, so no value here counts from there. With the dopants in the second layer, the O vacancy has ended at or partly at the top face, so the values there include its own segregation. "}, {"member": "monoclinic (P2₁/c), (111)", "r²SCAN+rVV10": -0.32, "r²SCAN": -0.32, "PBEsol": -0.31, "LDA": -0.33}, {"member": "polar orthorhombic (Pca2₁), (001), with 2 × (OH⁻ added on the polarisation's positive face and H⁺ added on its negative one)", "note": "Its record lists doubts. With the dopants in the middle, the bonds of a face's layer change by 0.49 Å, though the film passes our mark, so the values that count from it include that rearrangement. Its top is the polarisation's negative face.", "r²SCAN+rVV10": 0.84, "r²SCAN": 0.83, "PBEsol": 0.82, "LDA": 0.84}, {"member": "polar orthorhombic (Pca2₁), (010)", "note": "Its record lists doubts. With the dopants in the middle, a lower form only narrowly fails our mark for keeping the phase, so no value here counts from there. With the dopants in the middle, the bonds of a face's layer change by 0.33 Å, though the film passes our mark, so the values that count from it include that rearrangement.", "r²SCAN+rVV10": -1.89, "r²SCAN": -1.9, "PBEsol": -1.74, "LDA": -1.74}, {"member": "polar orthorhombic (Pca2₁), (100)", "note": "Its record lists doubts. With the dopants in the middle, the bonds of a face's layer change by 0.32 Å, though the film passes our mark, so the values that count from it include that rearrangement.", "r²SCAN+rVV10": -1.0, "r²SCAN": -1.01, "PBEsol": -0.96, "LDA": -0.96}, {"member": "polar orthorhombic (Pca2₁), (111), with 1 × (OH⁻ added on the polarisation's positive face and H⁺ added on its negative one)", "note": "Its record lists doubts. Its top is the polarisation's negative face.", "r²SCAN+rVV10": -1.0, "r²SCAN": -1.0, "PBEsol": -0.95, "LDA": -0.95}, {"member": "tetragonal (P4₂/nmc), (101)", "note": "Its record lists doubts. With the dopants in the middle, the bonds of a face's layer change by 0.36 Å, though the film passes our mark, so the values that count from it include that rearrangement.", "r²SCAN+rVV10": -0.14, "r²SCAN": -0.14, "PBEsol": -0.17, "LDA": -0.18}]}, {"quantity": "the segregation energy from the middle to the bottom layer, in eV for each atom of the first-named dopant", "methods_and_checks": ["Single points, in VASP unless another code is named, on r²SCAN+rVV10 structures that the learned potential PET-MAD searched, at 0 K with static nuclei. One-shot HSE06 is HSE06's energy and levels on r²SCAN+rVV10's orbitals, without self-consistency. Each member is in the lowest form that was found to keep its phase and its dopants' depth, and their sites in those needn't be alike. r²SCAN+rVV10's segregation energies, against 4 estimated from annealed surfaces (Y in ZrO2 and Al2O3, Ca in MgO and Mg in Al2O3): 143% off on average (our mark is 50%), and 3 are too large in size; 4 of 4 have the right sign. This missed our marks. Their trends across dopants, and the solution energies, are unchecked. A search with twice the effort, from another seed, found a lower form, by over 0.05 eV a cell, in 3 of 35 of the dopants' depths that keep their phase. The largest gain was 1.05 eV a cell, or 70% of their mean solution energy."], "members": [{"member": "polar orthorhombic (Pca2₁), (001), with 2 × (OH⁻ added on the polarisation's positive face and H⁺ added on its negative one)", "note": "Its record lists doubts. With the dopants in the middle, the bonds of a face's layer change by 0.49 Å, though the film passes our mark, so the values that count from it include that rearrangement. Its top is the polarisation's negative face.", "r²SCAN+rVV10": -0.315, "r²SCAN": -0.275, "PBEsol": -0.199, "LDA": -0.194, "one-shot HSE06": -0.199}, {"member": "polar orthorhombic (Pca2₁), (111), with 1 × (OH⁻ added on the polarisation's positive face and H⁺ added on its negative one)", "note": "Its record lists doubts. Its top is the polarisation's negative face.", "r²SCAN+rVV10": -1.312, "r²SCAN": -1.268, "PBEsol": -1.154, "LDA": -1.193, "one-shot HSE06": -1.259}], "agreement": {"margin": 0.03, "all methods": {"on_each_member's_sign": {"agree": 2, "disagree": 0}, "on_each_pair's_order": {"agree": 1, "disagree": 0}}, "r²SCAN against r²SCAN+rVV10": {"on_each_member's_sign": {"agree": 2, "disagree": 0}, "on_each_pair's_order": {"agree": 1, "disagree": 0}, "mean_difference": 0.042, "mean_absolute_difference_as_percent_of_the_mean_size": 5.2, "mean_absolute_difference_in_changes_between_members_as_percent_of_their_mean_size": 0.4}, "PBEsol against r²SCAN+rVV10": {"on_each_member's_sign": {"agree": 2, "disagree": 0}, "on_each_pair's_order": {"agree": 1, "disagree": 0}, "mean_difference": 0.137, "mean_absolute_difference_as_percent_of_the_mean_size": 16.8, "mean_absolute_difference_in_changes_between_members_as_percent_of_their_mean_size": 4.2}, "LDA against r²SCAN+rVV10": {"on_each_member's_sign": {"agree": 2, "disagree": 0}, "on_each_pair's_order": {"agree": 1, "disagree": 0}, "mean_difference": 0.12, "mean_absolute_difference_as_percent_of_the_mean_size": 14.8, "mean_absolute_difference_in_changes_between_members_as_percent_of_their_mean_size": 0.2}, "one-shot HSE06 against r²SCAN+rVV10": {"on_each_member's_sign": {"agree": 2, "disagree": 0}, "on_each_pair's_order": {"agree": 1, "disagree": 0}, "mean_difference": 0.0845, "mean_absolute_difference_as_percent_of_the_mean_size": 10.4, "mean_absolute_difference_in_changes_between_members_as_percent_of_their_mean_size": 6.3}}}]}